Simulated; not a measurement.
{"film": "amorphous InGaZnO₄", "defect": "one added H", "method": "Plane-wave PAW DFT in VASP 6.6.1, with the potentials In_d, Ga_d_GW, Zn, O and H, at 450 eV, in a periodic amorphous cell of about 72 metal atoms, made self-consistent at the one k-point (¼, ¼, ¼). Each run begins with a rough one in PBEsol, which in a charged cell gives a BRMIX warning, as it starts from neutral atoms. Every run is a single point at a structure that r²SCAN relaxed in our DFT code, in a cell that a learned potential had quenched. A defect's structure is a minimum from a search about one site. It needn't be the lowest there, nor its charge the stable one. The cell has one defect for about 100 O, and a uniform background cancels any charge. Its O are matched to the perfect film's by the least movement, which also names any vacant site, and a distance from the defect is from the nearest of that site and its H. r²SCAN and LAK are meta-GGAs, and HSE06 is a screened hybrid. A shift is a core electron's binding energy, as XPS sees it, less its element's mean in the perfect cell. An initial-state shift has no hole, and is that of the depth of r²SCAN's 1s level, for the metals too. A shift with the hole comes from the cost in total energy of taking an electron from one atom's O 1s, In 3d, Ga 2p or Zn 2p shell and out of the cell, while the valence electrons relax, without spin, and the atoms and the other core electrons are held. That cost less the 1s level's depth is set against its mean over eight O, or two atoms of that metal, drawn at random from the perfect cell, and the difference is added to the initial-state shift. A defect's cell is aligned with the perfect one on the levels of the half of the atoms that lie furthest from the defect. The atoms described are any hydroxyl's O, the nearest metal to any H on metal and, where electrons are trapped, the nearby metal or pair of metals whose spheres gain most s electrons in r²SCAN. Beside an H, those must also match the metals that hold the electrons in our DFT code. If that leaves no O or no metal, the most changed one is added, which is that within 4 Å whose 1s level the defect moves most, up or down. In, Ga and Zn count as bonded to O within 2.65, 2.35 and 2.5 Å, and to H within 2.45, 2.2 and 2.25, and H to O within 1.3.", "film's_making": "The film is modelled by 8 cubic, periodic and stoichiometric cells of 168 atoms, with no surface and no hydrogen of their own. A learned potential cooled each from a melt, at 10 K/ps from 1,900 to 700 K, at no pressure. r²SCAN relaxed the cells to zero pressure, though a cube keeps a shear stress of about 1 GPa, and aged them: it put a vacancy (neutral, and +2) or a proton at each O, or a hydride beside each metal atom, relaxed, undid that and relaxed again, and kept any form that was over 0.04 eV lower with no O–O or metal–metal bond. A wider search can still find lower ones. A sputtered or ALD film isn't made so, and its structure may differ.", "known_errors": "An initial-state shift can have the wrong sign beside a defect: in our first 450 or so defects, r²SCAN's hole added 0.4 to 1.0 eV at a hydroxyl, and took 0.3 to 1.0 eV from a metal with trapped electrons, 0.2 ± 0.1 from a hydride's metal and 0.1 ± 0.2 from an O beside a vacancy. Beside a charged defect that was alone, with no free carriers, the shifts would be roughly 0.2 eV higher for each positive charge and lower for each negative one, which can be 100% of them, and that isn't added. The few drawn atoms leave the zero of the shifts with a hole unsure by about 0.04 eV, or 8% of a shift of 0.5 eV. In five defects' cells, a cutoff of 600 eV or four k-points moved r²SCAN's shifts by at most 0.01 eV, or 2% of their mean size. Between gases, such shifts were within about 5% of those of PySCF with all electrons, though each metal had only two or three gases. No larger cell was tried, and no second code has repeated a film.", "lab_check": "Against hydroxyls' measured O 1s shifts in eight crystalline hydroxides and oxyhydroxides, r²SCAN's were 14% (0.16 eV) off on average, mostly too small, which passes our bar of 25%. LAK's and HSE06's were 12% off. In amorphous InGaZnO₄, ZnGa₂O₄ and ZnAl₂O₄, seven separations of O 1s from a metal's line, less the same in that metal's own oxide, were 92% (0.23 eV) off in r²SCAN, which misses that bar, though the sources themselves scatter by 0.1 to 0.3 eV. The shifts of metal–metal bonds in GaSe and InSe had the right sign and were 33% too small, but are too few for a test. No shift at a vacancy or a hydride was checked.", "series": "XPS shifts: added H atoms in amorphous InGaZnO₄", "cell": {"name": "cell 7, site 124", "atoms_with_no_defect": "In24 Ga24 Zn24 O96", "side_Å": 12.85, "film's_density_g/cm³": 5.84}, "charge": "−1", "hydrogen_is": "a hydroxyl", "atoms_within_4_Å_of_the_defect_or_described_below,_by_their_numbers_in_this_cell,_xyz_in_Å": "H 168: 0.00 0.00 0.00; O 124: -0.50 0.78 -0.32; O 91: 1.05 -1.40 0.43; Zn 60: 1.86 0.26 1.31; Ga 36: 0.88 1.87 -1.21; O 110: 2.23 0.86 -0.57; Zn 64: -1.52 1.81 1.09; Ga 34: -0.39 -2.55 0.69; Zn 65: 1.80 -1.35 -1.49; In 16: -1.74 -0.46 -2.08; O 81: -1.38 -2.28 -0.80; O 152: 0.27 -1.03 -2.81; O 161: -1.49 -2.11 2.10; O 73: -3.28 0.05 -0.62; O 156: 1.70 2.00 2.07; O 155: 0.57 -0.15 3.35; O 89: -2.43 0.56 2.33; O 111: 0.39 1.81 -2.97; In 18: -3.30 -1.12 1.11; Zn 69: -1.29 -0.56 3.43; O 123: -2.57 2.67 -0.28; Zn 71: 2.22 -2.61 1.58; O 80: 0.71 3.65 -0.84; O 78: 3.42 -0.90 1.80; In 12: -3.09 1.05 -4.21", "about_this_form": ["This form is a minimum in r²SCAN, but not in HSE06. Relaxing it in HSE06 in our DFT code led to another structure, with a move of 0.5 Å and a formation energy about 0.1 eV lower. All values here, HSE06's included, are at r²SCAN's structure.", "In r²SCAN this form's highest filled level lies over the conduction edge or within 0.3 eV of it, so in a larger cell the band may take its electrons.", "Its H is bonded as at charge +1, and metals nearby trap the two further electrons. Except in Ga-rich films with no In, such forms nearly always lie over their site's form at +1 in HSE06, even with the Fermi level at the conduction edge.", "The film doesn't go back once this defect is undone, so its changes include a lasting rearrangement."], "atoms": [{"line": "O 1s of atom 124", "is": "a hydroxyl's O", "neighbours_(and_how_many_O_each_metal_has)": "Ga at 1.96 Å (4 O), Zn at 2.03 Å (4 O), In at 2.48 Å (5 O); H at 0.983 Å", "from_the_defect_Å": 0.98, "in_the_perfect_film": "Ga at 1.87 Å (4 O), Zn at 1.96 Å (4 O), In at 2.22 Å (6 O), Zn at 2.38 Å (6 O)", "moved_from_there_Å": 0.19, "initial-state_shift_in_r²SCAN_eV": 1.11, "of_which_the_change_from_the_perfect_film_eV": 1.2, "shift_with_the_hole_eV": {"r²SCAN": 1.59, "LAK": 1.72, "HSE06": 1.59}}, {"line": "In 3d of atom 16", "is": "a metal with a share of the trapped electrons", "neighbours": "O at 2.18, 2.19, 2.22, 2.25 and 2.48 Å; nearest metal In at 2.94 Å", "from_the_defect_Å": 2.75, "in_the_perfect_film": "O at 2.15, 2.16, 2.18, 2.18, 2.22 and 2.24 Å; nearest metal Ga at 2.94 Å", "moved_from_there_Å": 0.5, "s_electrons_gained_in_r²SCAN": 0.13, "initial-state_shift_in_r²SCAN_eV": 0.04, "of_which_the_change_from_the_perfect_film_eV": 0.25, "shift_with_the_hole_eV": {"r²SCAN": -0.61, "LAK": -0.62, "HSE06": -0.74}}, {"line": "In 3d of atom 12", "is": "a metal with a share of the trapped electrons", "neighbours": "O at 2.18, 2.19, 2.33, 2.35 and 2.49 Å; nearest metal In at 2.94 Å", "from_the_defect_Å": 5.32, "in_the_perfect_film": "O at 2.07, 2.08, 2.17, 2.20 and 2.26 Å; nearest metal Ga at 3.08 Å", "moved_from_there_Å": 0.42, "s_electrons_gained_in_r²SCAN": 0.1, "initial-state_shift_in_r²SCAN_eV": 0.15, "of_which_the_change_from_the_perfect_film_eV": -0.23, "shift_with_the_hole_eV": {"r²SCAN": -0.5, "LAK": -0.5, "HSE06": -0.62}}], "other_atoms_within_4_Å": {"columns": "the atom (and its neighbours), its distance from the defect in Å, its initial-state shift in r²SCAN, and the change in that from the perfect film, in eV", "rows": ["O 91 (GaZn3) 1.80 0.33 0.16", "Zn 60 (5 O, was 6 O) 2.29 -0.11 0.01", "Ga 36 (4 O) 2.39 -0.03 0.10", "O 110 (GaZn3, was InGaZn2) 2.46 -0.45 0.04", "Zn 64 (4 O) 2.60 -0.01 -0.03", "Ga 34 (4 O) 2.67 -0.12 0.09", "Zn 65 (5 O, was 4 O) 2.69 0.01 -0.20", "O 81 (InGa2, was In2Ga2) 2.78 -0.19 -0.09", "O 152 (In2GaZn) 3.01 0.46 -0.28", "O 161 (In2GaZn) 3.33 0.34 0.09", "O 73 (In2GaZn) 3.34 -0.34 -0.01", "O 156 (InZn2, was InZn3) 3.34 -0.49 -0.03", "O 155 (GaZn3) 3.41 0.06 -0.21", "O 89 (In2Zn2) 3.41 0.52 0.07", "O 111 (Ga2Zn) 3.50 0.15 0.04", "In 18 (6 O, was 7 O) 3.65 0.01 0.00", "Zn 69 (4 O) 3.71 0.41 -0.03", "O 123 (InGaZn2) 3.72 -0.38 -0.26", "Zn 71 (5 O, was 4 O) 3.78 0.13 0.17", "O 80 (InGaZn, was InGaZn2) 3.81 0.15 -0.45", "O 78 (InGaZn2) 3.97 0.19 0.21"]}, "initial-state_shifts_in_r²SCAN_of_the_cell's_95_O_other_than_a_hydroxyl's": {"mean_change_from_the_perfect_film_of_the_13_within_4_Å_eV": -0.06, "greatest_eV": {"here": 0.79, "at_the_same_sites_in_the_perfect_film": 0.81}, "number_over_+0.8_eV": {"here": 0, "at_the_same_sites_in_the_perfect_film": 1}}, "rough_addition_to_the_shifts_beside_the_defect_if_it_were_alone,_with_no_background_or_free_carriers,_as_a_point_charge_in_the_film's_calculated_static_permittivity_eV": -0.21, "mean_seconds_for_one_hole_on_16_vCPUs,_with_the_last_two_starting_from_r²SCAN's_orbitals": {"the start in PBEsol": 239, "r²SCAN": 448, "LAK": 541, "HSE06": 2646}, "run_times": ["r²SCAN ground state, with core levels and field gradients, in VASP, 2 runs (168 to 169 atoms): 541 to 659 s each on 16 vCPUs (AMD EPYC, Intel Xeon).", "single points with a core hole in r²SCAN, then LAK, then HSE06, in VASP, 3 runs (169 atoms): 3,114 to 4,631 s each on 16 vCPUs (AMD EPYC, Intel Xeon).", "LAK ground state, with core levels and field gradients, in VASP (169 atoms): 1,184 s on 16 vCPUs (AMD EPYC).", "HSE06 ground state, with core levels and field gradients, in VASP (169 atoms): 2,612 s on 16 vCPUs (AMD EPYC)."]}